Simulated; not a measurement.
{"formula": "La2Cu2O5", "space_group": "C2/m", "property": "altermagnetism and spin splitting", "method": {"name": "r²SCAN+U (U = 3 eV on Cu)", "program": "dft", "known_error": "Its classing of a given order agreed with a second analysis for all 137 antiferromagnets in our tests, so it is as sure as the calculated order and structure."}, "notes": ["The remaining notes are on the crystal's structure and ground state.", "In our tests on ten oxides and oxychlorides of divalent Cu, the gap in r²SCAN with a U missed measured ones by 0.4 eV on average, and was from 1.0 too narrow to 0.4 too wide.", "r²SCAN+U can choose the wrong magnetic order, or give one to a crystal that really has none."], "caution": "The crystal's structure or ground state is in some doubt; see the notes after the results.", "values": {"is_altermagnet": false, "largest_spin_moment_within_a_sphere_μB": 0.56}, "structure": {"cell": {"a": 13.112, "b": 4.036, "c": 5.128, "beta": 110.8}, "sites": [["La", "4i", 0.3814, 0, 0.6783], ["Cu", "4i", 0.0969, 0, 0.795], ["O", "2a", 0, 0, 0], ["O", "4i", 0.185, 0, 0.5752], ["O", "4i", 0.412, 0, 0.2066]], "relaxed_in": "r²SCAN+U (U = 3 eV on Cu)", "starting_structure": "a calculated one from the Alexandria database"}, "ground_state": {"method": "r²SCAN+U", "program": "dft", "energy_above_hull_meV_per_atom": 33, "magnetic_order": "antiferromagnetic"}, "notes_on_the_results": {"notes": ["In the calculated order, spins are opposed in all of the Cu–Cu pairs at 3.19 Å and in all at 3.83 Å. The real crystal's pattern can be another.", "It isn't an altermagnet, since a translation takes one spin's atoms to the other's, which makes the two spins' bands the same at every k-point. None of the orders that were searched is one.", "The remaining notes are on the crystal's structure and ground state.", "Another structure of this formula, a measured one (COD 2005541) in space group Pbam, lies 15 meV per atom below the crystal."]}}